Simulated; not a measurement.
{"formula": "La2Cu3AuAs4", "space_group": "P-4m2", "property": "orbital make-up of the electronic states", "method": {"name": "r²SCAN, with Löwdin's projections of the states", "program": "our DFT code", "known_error": "In our tests on 61 crystals, our DFT code and VASP agreed within 0.05 eV on a centre and 1 point on a share nine times in ten, but another choice of orbitals often changes a share by 10 to 60% of itself, and typically moves a centre by 0.1 eV, or by 0.3 for an early metal's d and 0.7 for a metal's p."}, "notes": ["Our DFT code projects the states on free atoms' orbitals, made orthogonal by Löwdin's method, and our own script averages over energy, so counts and shares are approximate.", "A shell's centre is the mean energy of the middle 80% of its filled states, over all its element's atoms, and its marks are the means around their 10% and 90% points. Its count includes its share of the bonds, so a formally empty shell has one too.", "Energies are from the Fermi level, and states are counted down to −12 eV, or −17 for La 5d, As 4s and As 4p. A shell may have gaps between its marks, so its centre is a mean and needn't be a level. Weight in a distant band can pull a mark far out, and the centre too.", "Densities of states are of both spins, and are converged to about 5%, except beside narrow peaks and in dips. Those at the Fermi level are averaged over about 0.1 eV, so beside a steep edge they take in its tail.", "The rest of the states lies in shells that aren't named, such as most elements' outer s, or in no orbital, as between the atoms. Most metals' empty p shells aren't projected on, so their neighbours' counts and shares take in part of that weight.", "The d shell of La is wide enough to take in part of the neighbours' states, so its weight in the filled states and at the Fermi level can be too high.", "The f shell of La is empty in the free atom, so its count is mixed in from other states, and its weight in the filled states and at the Fermi level depends much on the projection.", "These states are calculated without spin–orbit coupling, which would split Au 5d."], "structure": {"cell": {"a": 4.435, "c": 9.792}, "sites": [["La", "2g", 0, 0.5, 0.2577], ["Cu", "1a", 0, 0, 0], ["Cu", "2g", 0, 0.5, 0.6126], ["Au", "1b", 0.5, 0.5, 0], ["As", "1c", 0.5, 0.5, 0.5], ["As", "1d", 0, 0, 0.5], ["As", "2g", 0, 0.5, 0.8555]], "relaxed_in": "r²SCAN", "starting_structure": "a calculated one from the Alexandria database"}, "values": {"filled_shells": {"La 5d": {"electrons_per_atom": 2.1, "centre_eV": null, "lower_mark_eV": null, "upper_mark_eV": -1.1}, "La 4f": {"electrons_per_atom": 0.2, "centre_eV": -2.0, "lower_mark_eV": -5.3, "upper_mark_eV": -0.4}, "Cu 3d": {"electrons_per_atom": 9.7, "centre_eV": -3.67, "lower_mark_eV": -4.9, "upper_mark_eV": -2.4}, "Au 5d": {"electrons_per_atom": 9.5, "centre_eV": -5.56, "lower_mark_eV": -6.5, "upper_mark_eV": -3.3}, "As 4s": {"electrons_per_atom": 1.6, "centre_eV": -11.73, "lower_mark_eV": -12.9, "upper_mark_eV": -5.6}, "As 4p": {"electrons_per_atom": 3.9, "centre_eV": -4.04, "lower_mark_eV": -6.7, "upper_mark_eV": -1.2}}, "states_at_the_fermi_level_per_eV_per_atom": 0.15, "mean_states_per_eV_per_atom_in_ranges_from_the_fermi_level": {"−1.5 to 0 eV": 0.29, "−0.3 to 0 eV": 0.16, "0 to 0.3 eV": 0.2, "0 to 1.5 eV": 0.69}, "shares_at_the_fermi_level_percent": {"As 4p": 45, "La 5d": 16, "La 4f": 11, "Cu 3d": 11, "As 4s": 4, "Au 5d": 1, "the rest": 12}, "states_at_the_fermi_level_per_eV_per_atom_of_its_element": {"La 5d": 0.12, "La 4f": 0.084, "Cu 3d": 0.054, "Au 5d": 0.021, "As 4s": 0.014, "As 4p": 0.17}}, "ground_state": {"method": "r²SCAN", "program": "our DFT code", "energy_above_hull_meV_per_atom": 79, "magnetic_order": "none"}, "notes_on_the_results": {"notes": ["Part of La 5d lies far down, among the s bands, which pull its lower mark down to −10.0 eV, and can pull its centre too, which comes out at −3.78 eV, so neither is given as a value.", "Within 1.5 eV of the Fermi level the density of states, per eV and atom and averaged over about 0.1 eV, is highest (2.51) at the upper end of that range. Within 1.5 eV of the Fermi level it is lowest (0.14) at −0.05 eV."]}, "run_times": {"this_property": ["Our DFT code, r²SCAN single point with density of states (10 atoms, 256 k-points, 1,575-point k-mesh for the density of states): 40 s on 16 vCPUs (Intel Xeon)."]}}